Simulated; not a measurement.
{"formula": "SrCaSn6", "space_group": "R-3m", "property": "relaxed structure and formation energy", "method": {"name": "r²SCAN", "program": "dft", "known_error": "On alloys and other crystals with few anions or none in our tests, it missed measured formation enthalpies by 0.05 eV per atom and volumes by 1.5% on average. Its competing phases and elements may have used any of our builds. Put on one zero, their energies agreed within 0.13 meV per atom in nine of ten, but about one magnetic run in fifty ended in another state."}, "notes": ["A learned potential took the relaxation's first steps, and DFT finished it. No distortion of lower symmetry was looked for, except any that an order of spins or orbitals brings, so the crystal may be unstable against one.", "The values with spin–orbit coupling rest on a further run, with no atom moved. All the others leave it out.", "The hull is built from a list of measured and predicted phases of these elements, in the same method. Most of those were relaxed by a learned potential and then loosely by DFT, which in a few left the potential's cell as it was.", "The states at the Fermi level are averaged over about 0.1 eV.", "A label such as Sn1 counts that element's sites, in the structure's order.", "The formation energy is relative to fcc Sr (ferromagnetic in r²SCAN, unlike the real metal; the moments lower that metal by about 8 meV per Sr atom), fcc Ca and grey Sn.", "r²SCAN puts grey tin, the reference for Sn, about 0.1 eV per atom too far below white tin, the metal (against the real difference in Mehl et al., arXiv:2010.07168). So a metal's formation energy can be about 0.1 eV too high for each Sn atom, as our fit to measured intermetallics also finds, with a wide scatter. That changes its energy above the hull only where elemental Sn is a competing phase."], "values": {"formation_energy_eV_per_atom": -0.359, "energy_above_hull_meV_per_atom": 73, "cohesive_energy_eV_per_atom": 3.29, "band_gap_eV": 0.0, "states_at_fermi_level_per_eV_per_atom": 0.41, "unenhanced_sommerfeld_coefficient_mJ_per_K2_per_mol_of_atoms": 0.96, "density_g_per_cm3": 6.08, "volume_Å3_per_atom": 28.7, "magnetic_order": "none", "formation_energy_with_spin_orbit_eV_per_atom": -0.359, "band_gap_with_spin_orbit_eV": 0.0, "states_at_fermi_level_with_spin_orbit_per_eV_per_atom": 0.41, "dimensions_of_bonding": 3, "is_polar": false, "nearest_neighbours_Å": {"Sn–Sn": 3.05, "Ca–Sn": 3.35, "Sr–Sn": 3.44}, "neighbours": {"Sr": "12 Sn (6 at 3.44, 3 at 3.55 and 3 at 3.68 Å) [cuboctahedron]", "Ca": "12 Sn (3 at 3.35, 6 at 3.46 and 3 at 3.57 Å) [anticuboctahedron]", "Sn1": "6 Sn (2 at 3.05, 2 at 3.15 and 2 at 3.62 Å), 3 Ca (1 at 3.35 and 2 at 3.46 Å) and 1 Sr at 3.68 Å", "Sn2": "6 Sn (2 at 3.15, 2 at 3.16 and 2 at 3.65 Å), 3 Sr (2 at 3.44 and 1 at 3.55 Å) and 1 Ca at 3.57 Å"}, "lowest_mixture_of_other_formulas": [{"formula": "CaSn2", "space_group": "R-3m", "share_of_atoms": 0.375, "formation_energy_eV_per_atom": -0.548, "structure_is_by_analogy": true}, {"formula": "SrSn2", "space_group": "P6_3mc", "share_of_atoms": 0.375, "formation_energy_eV_per_atom": -0.604, "structure_is_by_analogy": true}, {"formula": "Sn", "share_of_atoms": 0.25}], "energy_above_that_mixture_meV_per_atom": 73}, "structure": {"cell": {"a": 6.802, "c": 34.374}, "sites": [["Sr", "6c", 0, 0, 0.2009], ["Ca", "6c", 0, 0, 0.3617], ["Sn", "18h", 0.1494, 0.8506, 0.954], ["Sn", "18h", 0.1547, 0.8453, 0.5489]], "relaxed_in": "r²SCAN", "before_relaxation": {"source": "a calculated one, made by putting other elements into a structure from the Materials Project or the Crystallography Open Database and relaxing it with the learned potential PET-OMat", "space_group": "R-3m", "cell": {"a": 6.945, "c": 33.104}, "sites": [["Sr", "6c", 0, 0, 0.2049], ["Ca", "6c", 0, 0, 0.3653], ["Sn", "18h", 0.1487, 0.8513, 0.9557], ["Sn", "18h", 0.1523, 0.8477, 0.5454]]}}, "notes_on_the_results": {"notes": ["Another structure of this formula, one built by analogy with a form of SrCaPb₆, in space group P4/mmm, lies 3 meV per atom below the crystal, which counts as a tie, and its volume is about 4% smaller.", "No moments survive from a start with parallel spins."]}, "run_times": {"relaxation_and_ground_state": ["The learned potential PET-MAD, first guess at the structure, which DFT may not use (16 atoms): 10 s on 4 vCPUs (Intel Xeon).", "r²SCAN single point, 3 runs (16 atoms): from 15 s (75 k-points, light settings) to 38 s (75 k-points, spin-polarised, light settings) on 4 vCPUs (Intel Xeon), summing to 76 s.", "r²SCAN single point (16 atoms, 242 k-points): 23 s on 16 vCPUs (Intel Xeon).", "r²SCAN relaxation (16 atoms, 108 k-points, 12 steps): 15 s on 16 vCPUs (AMD EPYC).", "r²SCAN single point with band energies (16 atoms, 108 k-points, bands at 68 k-points): 9 s on 16 vCPUs (AMD EPYC).", "r²SCAN single point with density of states (16 atoms, 49 k-points, 392-point k-mesh for the density of states): 12 s on 16 vCPUs (Intel Xeon).", "r²SCAN+SOC single point with density of states (16 atoms, 49 k-points, 392-point k-mesh for the density of states): 34 s on 16 vCPUs (Intel Xeon).", "Together these used 31 vCPU-minutes."]}}